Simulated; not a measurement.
{"formula": "GaAlAsP", "space_group": "R3m", "property": "surface energy and band edges", "of": {"face": "(0 1 -1 5)", "terminations": ["P, with Ga at 0.35 Å beneath it as cut", "Al, with As at 0.29 Å beneath it as cut"]}, "method": {"name": "r²SCAN on a slab", "program": "dft"}, "notes": ["The cut breaks 3.0 Al–As (2.43 Å), 3.0 Ga–As (2.45 Å) and 3.0 Ga–P (2.40 Å) bonds per nm², for the two new faces together.", "The slab's two sides differ, so its energy and stress are their means, and any pair of numbers is in the order of the terminations.", "The slab is bare and stoichiometric. A learned potential (PET-OMat) chose its cut.", "The remaining notes are on the crystal's structure and ground state.", "The gap in r²SCAN is typically 20 to 30% too narrow, by our tests."], "caution": "Some of these results are doubtful; see the notes after them.", "values": {"mean_surface_energy_J_per_m2": null, "ionisation_energy_eV": null, "electron_affinity_eV": null}, "structure": {"cell": {"a": 3.937, "c": 19.294}, "sites": [["Ga", "3a", 0, 0, 0], ["Al", "3a", 0, 0, 0.4957], ["As", "3a", 0, 0, 0.8729], ["P", "3a", 0, 0, 0.3728]], "relaxed_in": "r²SCAN", "starting_structure": "a calculated one from the Alexandria database", "slab": {"atoms": 32, "thickness_A": 20.4, "surface_cell": {"a": 3.94, "b": 8.81, "gamma": 77.1}}}, "ground_state": {"method": "r²SCAN", "program": "dft", "energy_above_hull_meV_per_atom": 32, "magnetic_order": "none"}, "notes_on_the_results": {"notes": ["As cut, the slab has an electric field inside, from a polar cut or from charge that passes between its sides, and it wasn't relaxed. Another termination of this face needn't have one. Such a field tilts a slab's levels, and makes its energy depend on its thickness. So its figures are unreliable, and none is given as a value."], "on_the_method": {"known_error": "None applies, since it gives no value."}}, "run_times": {"this_property": ["The learned potential PET-OMat, first guess at the structure, which DFT may not use (4 atoms): 8 s on 4 vCPUs (AMD EPYC).", "The learned potential PET-OMat, screening and relaxations of candidate slabs, 4 runs (at most 128 atoms): from 29 s (1 face) to 4.0 min (12 faces) on 16 vCPUs (AMD EPYC), summing to 5.8 min.", "r²SCAN relaxation in a fixed cell (28 atoms, 9 k-points, cell with vacuum, 4 steps): 18 s on 16 vCPUs (AMD EPYC).", "r²SCAN relaxation in a fixed cell (28 atoms, 10 k-points, cell with vacuum, 5 steps): 2.4 min on 4 vCPUs (Intel Xeon Platinum 8259CL).", "r²SCAN single point, 5 runs: from 5 s (4 atoms, 156 k-points) to 64 s (28 atoms, 9 k-points, cell with vacuum) on 4 vCPUs, summing to 2.8 min.", "r²SCAN relaxation in a fixed cell, 2 runs (40 atoms, cell with vacuum, 5 steps): 29 s (9 k-points) and 31 s (10 k-points) on 16 vCPUs (AMD EPYC).", "r²SCAN single point, 5 runs (cell with vacuum): from 15 s (40 atoms, 9 k-points) to 60 s (32 atoms, 98 k-points) on 16 vCPUs (AMD EPYC), summing to 2.4 min.", "r²SCAN single point, 7 runs: from 8 s (4 atoms, 144 k-points) to 39 s (4 atoms, 2,156 k-points) on 4 vCPUs (AMD EPYC), summing to 2.5 min.", "r²SCAN single point with band energies, 2 runs (40 atoms, cell with vacuum): 40 s (12 k-points, bands at 21 k-points) and 41 s (9 k-points, bands at 20 k-points) on 16 vCPUs (AMD EPYC).", "r²SCAN single point with band energies (4 atoms, 108 k-points, bands at 1 k-point): 6 s on 4 vCPUs (AMD EPYC).", "HSE06 single point (4 atoms, 108 k-points): 6 s on 16 vCPUs (AMD EPYC).", "HSE06 single point, 2 runs (28 atoms, cell with vacuum): 22 s (4 k-points) and 70 s (8 k-points) on 16 vCPUs (AMD EPYC).", "Together these used 3.9 vCPU-hours.", "These runs were for 4 cuts of its faces together."]}}